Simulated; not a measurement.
{"formula": "KH", "space_group": "Fm-3m", "property": "surface energy and band edges", "of": {"face": "(1 0 0)", "termination": "KH, with KH at 2.83 Å beneath it as cut"}, "method": {"name": "r²SCAN on a slab, with HSE06 for the band edges that are marked so", "program": "dft", "known_error": "In our tests on ten faces, ionisation energies were on average 0.4 eV off in HSE06 and 0.8 in r²SCAN, and up to 1.1 and 1.7 too low (MgO), and seven faces' affinities 0.3 and 0.4 eV off on average, and up to 0.9 and 1.2; the surface energy is untested."}, "notes": ["The cut breaks 12.5 K–H (2.83 Å) bonds per nm², for the two new faces together.", "The slab is bare and stoichiometric. A learned potential (PET-OMat) chose its cut and starting positions, from which r²SCAN relaxed it, with its middle held. A reconstruction may have been missed.", "The remaining notes are on the crystal's structure and ground state.", "The gap in r²SCAN is typically 20 to 30% too narrow, by our tests."], "caution": "The crystal's structure or ground state is in some doubt; see the notes after the results.", "structure": {"cell": {"a": 5.658}, "sites": [["K", "4a", 0, 0, 0], ["H", "4b", 0.5, 0.5, 0.5]], "relaxed_in": "r²SCAN", "starting_structure": "a measured one from the Crystallography Open Database", "slab": {"atoms": 16, "thickness_A": 22.6, "surface_cell": {"a": 4.0, "b": 4.0, "gamma": 90.0}}}, "values": {"surface_energy_J_per_m2": 0.16, "ionisation_energy_eV": 4.1, "electron_affinity_eV": 0.22, "ionisation_energy_hse06_eV": 4.57, "electron_affinity_hse06_eV": 0.07, "tensile_surface_stress_averaged_over_directions_N_per_m": 0.3, "outer_atoms_move_out_from_slab_middle_A": {"K": -0.02, "H": -0.04}}, "ground_state": {"method": "r²SCAN", "program": "dft", "energy_above_hull_meV_per_atom": 0, "magnetic_order": "none"}, "notes_on_the_results": {"notes": ["The remaining notes are on the crystal's structure and ground state.", "Learned potentials relaxed some other structures of this formula and put them higher, and DFT didn't calculate them, so one may still be lower."]}, "run_times": {"this_property": ["The learned potential PET-OMat, first guess at the structure, which DFT may not use (2 atoms): 8 s on 4 vCPUs (AMD EPYC).", "The learned potential PET-OMat, screening and relaxations of candidate slabs, 3 runs (at most 128 atoms): from 22 s (1 face) to 40 s (7 faces) on 16 vCPUs (AMD EPYC), summing to 93 s.", "r²SCAN relaxation in a fixed cell, 5 runs (cell with vacuum): from 10 s (16 atoms, 16 k-points, 2 steps) to 30 s (24 atoms, 9 k-points, 4 steps) on 4 vCPUs, summing to 98 s.", "r²SCAN relaxation in a fixed cell, 5 runs (cell with vacuum): from 8 s (22 atoms, 12 k-points, 2 steps) to 27 s (64 atoms, 6 k-points, 3 steps) on 16 vCPUs (AMD EPYC), summing to 80 s.", "r²SCAN single point, 16 runs: from 2 s (4 atoms, 144 k-points) to 26 s (32 atoms, 12 k-points, cell with vacuum) on 4 vCPUs, summing to 2.9 min.", "r²SCAN single point, 4 runs (cell with vacuum): from 10 s (32 atoms, 16 k-points) to 25 s (64 atoms, 8 k-points) on 16 vCPUs (AMD EPYC), summing to 69 s.", "r²SCAN single point with band energies, 5 runs (cell with vacuum): from 9 s (16 atoms, 25 k-points, bands at 23 k-points) to 54 s (64 atoms, 8 k-points, bands at 18 k-points) on 16 vCPUs (AMD EPYC), summing to 2.1 min.", "r²SCAN single point with band energies (2 atoms, 5×5×5 k-mesh, bands at 1 k-point): 4 s on 4 vCPUs (AMD EPYC).", "HSE06 single point with band energies (2 atoms, 5×5×5 k-mesh, bands at 1 k-point): 4 s on 16 vCPUs (AMD EPYC).", "HSE06 single point, 5 runs (cell with vacuum): from 7 s (12 atoms, 9 k-points) to 36 s (48 atoms, 3 k-points) on 16 vCPUs (AMD EPYC), summing to 1.8 min.", "Together these used 2.4 vCPU-hours.", "These runs were for 5 cuts of its faces together."]}}